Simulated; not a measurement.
{"formula": "Ti2Ta2Rh", "space_group": "I4/mmm", "property": "optical response and colour of a metal", "method": {"name": "r²SCAN", "program": "dft", "known_error": "In our tests on 21 metals, its reflectance near 633 nm missed the measured one by 4 percentage points in the median, but by 19 to 28 in copper, TiN and AuAl₂, and in an earlier test by 38 in VN."}, "notes": ["The spectrum is that of independent particles, without local fields or spin–orbit coupling. The free electrons' damping isn't calculated, but taken as 0.1 eV. The transitions between bands are smeared by 0.1 eV, and their lifetimes, which would smooth peaks and dips, are left out.", "A reflectance is a flat surface's at normal incidence, and the colour is that of its mirror reflection in daylight. They and ε are means over polarisations. The film is free-standing and has that mean ε, and the sunlight is AM1.5G. The sphere is far smaller than the wavelength, and a value for a range is a mean over photon energy.", "The lowest plasmon is taken as the first energy at which ε₁ rises through zero with an ε₂ under 2, or under 5 if that zero is sharp. The strongest peak of energy loss can lie far higher. Over 8 eV ε₁ often grazes zero, so the plasmon can be many eV wide, and another zero could have counted. Its energy hasn't been tested against measurement."], "values": {"unscreened_plasma_energy_of_free_electrons_eV": 5.33, "least_unscreened_plasma_energy_over_polarisations_eV": 2.95, "polarisation_of_plasmon_and_onset": "across c", "lowest_plasmon_eV": 13.49, "interband_onset_eV": null, "reflectance_percent": {"450 nm": 49, "550 nm": 59, "633 nm": 61, "650 nm": 62}, "permittivity_at_633_nm": {"ε1": -6.7, "ε2": 20}, "interband_ε2": {"0.5 eV": 69, "0.75 eV": 73, "1 eV": 48, "1.25 eV": 44, "1.5 eV": 33, "2 eV": 20, "3 eV": 16, "5 eV": 11}, "plasmonic_quality_−ε1/ε2_at_633_nm": 0.33, "colour_CIELAB": {"L*": 81, "a*": -2, "b*": 8, "C*": 8}, "sunlight_absorbed_by_an_opaque_piece_percent": 35, "daylight_through_a_10_nm_film_percent": 22, "width_of_hyperbolic_range_eV": 0.0, "absorption_of_a_small_sphere_in_water_um2_per_um3": {"400 to 700 nm": 15, "700 to 1350 nm": 3.5}, "mean_interband_ε2_from_800_to_2500_nm": 54}, "structure": {"cell": {"a": 3.161, "c": 16.385}, "sites": [["Ti", "4e", 0, 0, 0.4058], ["Ta", "4e", 0, 0, 0.1984], ["Rh", "2a", 0, 0, 0]], "relaxed_in": "r²SCAN", "starting_structure": "a calculated one from the Alexandria database"}, "ground_state": {"method": "r²SCAN", "program": "dft", "energy_above_hull_meV_per_atom": 53, "magnetic_order": "none"}, "notes_on_the_results": {"notes": ["The free electrons' plasma energy is 5.33 eV (6.2 across c and 3.0 along c). The plasmon is given for light polarised across c, where the crystal conducts best. That polarisation's ε₁ first rises through zero at 3.17 eV, but with an ε₂ of 15 that is too damped to count as a plasmon. The lowest zero that is sharp, or has little loss, is the plasmon at 13.49 eV.", "Up to 8 eV, the mean ε₂ of the transitions between bands has a local peak of 19 at 3.9 eV. For light polarised across c, the ε₂ of the transitions between bands is already over 1 at 0.3 eV, the lowest energy that is looked at, so no onset is given. A clear window, in which it stays under 1 just above the plasmon, is looked for only where the plasmon lies under 5 eV.", "At 633 nm, depending on the polarisation, it reflects 63% across c and 57% along c, a contrast of 5 points by the unrounded values.", "The absorption of a small sphere of it in water has no strong, clear peak between 0.5 and 5 eV, but rises to 48 μm² per μm³ by 5 eV. The sphere's plasmon needs ε₁ near −3.5 and a small ε₂.", "From 2.08 eV to 3.16 eV, ε₁ is negative for one polarisation and positive for another, and that is the widest of several such stretches. But to count as hyperbolic it has to be larger in size than ε₂ in both, and no such range is 0.05 eV wide. Within that stretch it comes nearest at 2.32 eV, where ε is −9.3 + 18i across c and 4.2 + 19i along c."]}, "run_times": {"this_property": ["r²SCAN single point with independent-particle optics (5 atoms, 800 k-points, 400-point k-mesh for the optics, 86 bands, k·p interpolation between the k-points): 33 s on 4 vCPUs (AMD EPYC)."]}}